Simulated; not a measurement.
{"formula": "Hf3Al3C5", "space_group": "P6_3/mmc", "property": "pair of antisites", "of": {"defect": "Al and Hf on each other's sites", "charge": 0}, "method": {"name": "r²SCAN supercell, relaxed in a fixed cell", "program": "dft", "known_error": "It wasn't checked against measurement; in seven tests a larger cell changed it by up to 0.34 eV, and may change it by more where the two atoms aren't neighbours or leave their sites."}, "notes": ["Two nearby atoms of unlike elements, from among Al and Hf, were exchanged in a supercell of 154 atoms that repeats every 8.8 Å, and all atoms were relaxed in the fixed cell.", "An element's sites are numbered in the order in which the structure lists them.", "The values leave out spin–orbit coupling."], "structure": {"cell": {"a": 3.318, "c": 27.395}, "sites": [["Hf", "2a", 0, 0, 0], ["Hf", "4f", "1/3", "2/3", 0.5944], ["Al", "2b", 0, 0, 0.25], ["Al", "4f", "1/3", "2/3", 0.1765], ["C", "2c", "1/3", "2/3", 0.25], ["C", "4e", 0, 0, 0.1509], ["C", "4f", "1/3", "2/3", 0.0497]], "relaxed_in": "r²SCAN", "starting_structure": "a calculated one from the Materials Project"}, "values": {"energy_to_exchange_two_nearby_atoms_eV": 3.07}, "ground_state": {"method": "r²SCAN", "program": "dft", "energy_above_hull_meV_per_atom": 0, "magnetic_order": "none"}, "notes_on_the_results": {"notes": ["The cheapest pair is Al2–Hf2 (2.95 Å), whose exchange takes 3.07 eV.", "The mean distance to the atoms that were nearest to each site goes from 2.03 to 2.13 Å with Hf on Al2's site (4 C) and from 2.37 to 2.37 Å with Al on Hf2's site (6 C, which end at 2.10 to 2.79 Å).", "A learned potential (PET-OMat) gave DFT its first guesses, and found no other low minimum by pushing the atoms around this pair, leaving aside any in which it goes back. Also relaxed: Al2–Hf1 (5.20 Å), 0.76 eV higher; Al1–Hf2 (4.67 Å), 0.84 eV higher. Further pairs were relaxed only with that potential, which puts Al1–Hf1 (7.61 Å) and Al1–Hf1 (6.85 Å) higher, though it can misrank them."]}, "run_times": {"this_property": ["Choice of a supercell: 2 s on 16 vCPUs (AMD EPYC).", "The learned potential PET-OMat, relaxations of a supercell with an antisite pair (154 atoms, 5 defect positions): 94 s on 16 vCPUs (AMD EPYC).", "r²SCAN relaxation in a fixed cell, 4 runs (154 atoms, 9 k-points): from 17 min to 38 min (both of those: 5 steps) on 16 vCPUs, summing to 1.9 h.", "r²SCAN single point, 2 runs (22 atoms): 9 s (63 k-points) and 92 s (1,029 k-points) on 16 vCPUs (AMD EPYC).", "r²SCAN single point, 2 runs (154 atoms, 147 k-points): 41 to 69 min each on 32 vCPUs (Intel Xeon).", "Together these used 90 vCPU-hours.", "Its runs, timed or not, include those on the perfect crystal."]}}